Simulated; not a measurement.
{"formula": "Y2MgNi4Sn3", "space_group": "P-4m2", "property": "Bader charges", "method": {"name": "r²SCAN, with Bader's analysis of the density", "program": "our DFT code", "known_error": "In our tests on over 100 crystals, our DFT code's and VASP's mean charges of an element differed by 0.01 e in the median, and by about 0.3 e at most, in perchlorates, where our DFT code's match a calculation with all the electrons."}, "notes": ["Sites are numbered by element in the order of the structure's list, and are given only where an element's atoms differ by 0.05 e or more.", "A Bader charge is not an oxidation state: in a salt it's usually smaller, and in an alloy it also counts how the atoms share the space.", "Our own script averages the atoms' charges, and gives any maximum of the density on a bond between two like atoms of a non-metal or metalloid to those atoms.", "Electrons between the atoms, as in an electride, count as an atom's unless the density has a maximum there.", "The values leave out spin–orbit coupling."], "structure": {"cell": {"a": 4.302, "c": 10.18}, "sites": [["Y", "2g", 0, 0.5, 0.2619], ["Mg", "1a", 0, 0, 0], ["Ni", "1c", 0.5, 0.5, 0.5], ["Ni", "1d", 0, 0, 0.5], ["Ni", "2g", 0, 0.5, 0.8673], ["Sn", "1b", 0.5, 0.5, 0], ["Sn", "2g", 0, 0.5, 0.6281]], "relaxed_in": "r²SCAN", "starting_structure": "a calculated one from the Alexandria database"}, "values": {"mean_charges_e": {"Y": 1.72, "Mg": 1.48, "Ni": -0.91, "Sn": -0.42}, "charges_of_unlike_sites_e": {"Ni1": -0.55, "Ni2": -0.55, "Ni3": -1.27, "Sn1": -0.66, "Sn2": -0.31}, "mean_basin_volumes_Å3": {"Y": 16.7, "Mg": 6.5, "Ni": 19.0, "Sn": 24.2}}, "ground_state": {"method": "r²SCAN", "program": "our DFT code", "energy_above_hull_meV_per_atom": 65, "magnetic_order": "none"}, "run_times": {"this_property": ["Our DFT code, r²SCAN single point with Bader charges (10 atoms, 486 k-points): 62 s on 4 vCPUs (AMD EPYC)."]}}